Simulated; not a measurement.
{"formula": "HfAs2", "space_group": "Pnma", "property": "Bader charges", "method": {"name": "r²SCAN, with Bader's analysis of the density", "program": "our DFT code", "known_error": "In our tests on over 100 crystals, our DFT code's and VASP's mean charges of an element differed by 0.01 e in the median, and by about 0.3 e at most, in perchlorates, where our DFT code's match a calculation with all the electrons."}, "notes": ["Sites are numbered by element in the order of the structure's list, and are given only where an element's atoms differ by 0.05 e or more.", "A Bader charge is not an oxidation state: in a salt it's usually smaller, and in an alloy it also counts how the atoms share the space.", "Our own script averages the atoms' charges, and gives any maximum of the density on a bond between two like atoms of a non-metal or metalloid to those atoms.", "Electrons between the atoms, as in an electride, count as an atom's unless the density has a maximum there.", "The values leave out spin–orbit coupling."], "caution": "The crystal's structure or ground state is in some doubt; see the notes after the results.", "structure": {"cell": {"a": 6.801, "b": 3.697, "c": 8.975}, "sites": [["Hf", "4c", 0.2262, 0.25, 0.1618], ["As", "4c", 0.0816, 0.25, 0.8522], ["As", "4c", 0.1183, 0.25, 0.4579]], "relaxed_in": "r²SCAN", "starting_structure": "a calculated one from the Materials Project"}, "values": {"mean_charges_e": {"Hf": 1.77, "As": -0.88}, "charges_of_unlike_sites_e": {"As1": -1.15, "As2": -0.62}, "mean_basin_volumes_Å3": {"Hf": 13.5, "As": 21.5}}, "ground_state": {"method": "r²SCAN", "program": "our DFT code", "energy_above_hull_meV_per_atom": 0, "magnetic_order": "none"}, "notes_on_the_results": {"notes": ["The remaining notes are on the crystal's structure and ground state.", "Learned potentials relaxed some other structures of this formula and put them higher, and DFT didn't calculate them, so one may still be lower."]}, "run_times": {"this_property": ["Our DFT code, r²SCAN single point with Bader charges (12 atoms, 396 k-points): 12 s on 16 vCPUs (AMD EPYC)."]}}